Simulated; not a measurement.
{"formula": "Li3Mn2Cr2O8", "space_group": "P-1", "property": "refractive index and optical absorption", "method": {"name": "r²SCAN+U by independent particles, moved to HSE06's gap, without excitons, local fields, phonons or spin–orbit coupling", "program": "dft", "known_error": "We have no test on magnets, and in our tests on 54 other crystals with direct gaps over 1.2 eV, it missed the refractive index measured below the gap by 3% on average."}, "notes": ["The onsets share the error of HSE06's gap. In our tests on 44 magnetic insulators of 3d metals, HSE06 missed the measured gap, mostly an edge of absorption, by 0.7 eV on average, and was usually too wide.", "Coordinates of k are in the reciprocal axes of the conventional cell.", "The remaining notes are on the crystal's structure and ground state.", "In our tests on oxides, the gap in r²SCAN with a U missed measured ones by 0.5 eV on average, and was about as often too wide as too narrow.", "r²SCAN+U can choose the wrong magnetic order, or give one to a crystal that really has none."], "caution": "Some of these results are doubtful; see the notes after them.", "values": {"refractive_index_at_long_wavelengths": 2.13, "electronic_permittivity": 4.54, "refractive_index_at_589_nm": 2.22, "refractive_index_at_589_nm_by_polarisation": {"at 51° from c": 2.13, "at 5° from a": 2.23, "at 13° from b": 2.29}, "birefringence_at_long_wavelengths": 0.129, "birefringence_at_589_nm": 0.153, "abbe_number": null, "onset_of_direct_absorption_at_1_per_μm_eV": 2.82, "onset_above_band_gap_eV": 0.38, "onset_of_direct_absorption_at_10_per_μm_eV": 3.78, "direct_absorption_at_589_nm_per_μm": 0, "efficiency_of_an_ideal_solar_cell_0.5_μm_thick_by_direct_absorption_percent": 5.6}, "structure": {"cell": {"a": 5.765, "b": 5.79, "c": 5.799, "alpha": 119.77, "beta": 118.27, "gamma": 90.31}, "sites": [["Li", "1b", 0, 0, 0.5], ["Li", "1c", 0, 0.5, 0], ["Li", "1f", 0.5, 0, 0.5], ["Mn", "1e", 0.5, 0.5, 0], ["Mn", "1g", 0, 0.5, 0.5], ["Cr", "1d", 0.5, 0, 0], ["Cr", "1h", 0.5, 0.5, 0.5], ["O", "2i", 0.255, 0.7425, 0.5242], ["O", "2i", 0.2655, 0.2897, 0.5449], ["O", "2i", 0.2878, 0.7475, 0.0213], ["O", "2i", 0.2844, 0.2724, 0.0242]], "relaxed_in": "r²SCAN+U (U = 1.7 eV on Mn and 1 eV on Cr)", "starting_structure": "a calculated one from the Alexandria database"}, "ground_state": {"method": "r²SCAN+U", "program": "dft", "energy_above_hull_meV_per_atom": 32, "magnetic_order": "ferrimagnetic"}, "notes_on_the_results": {"notes": ["Every transition is moved up by 1.40 eV, which makes the least direct gap 2.80 eV, as in HSE06. The band gap in HSE06 is 2.44 eV, and without phonons nothing is absorbed between the two.", "The transition across r²SCAN+U's least direct gap, at a point near k = (0.48, 0.4, −0.52), is weak: its Kane energy 2|p|²/m is 0.03 eV, as a mean over polarisations. The first transition at that point whose mean Kane energy is 1 eV or more lies 2.59 eV higher.", "Some polarisation reaches 1 per μm at 2.80 eV, and at 2.89 eV all of them do, a spread of 0.09 eV. The first polarisation lies at 46° from c and the last at 23° from a, 89° apart.", "Up to 10 eV, the mean ε₂, smoothed by 0.1 eV, has peaks of 1.2 at 3.8 eV, 6.2 at 7.2 eV and 6.1 at 8.0 eV.", "The mean index rises by 0.0839 from 656 to 486 nm, for an Abbe number of 14.5, which doesn't count, since with phonons the crystal would absorb some of that light across its indirect gap.", "Sunlight (AM1.5G) offers 6.9 mA/cm² above the band gap of 2.44 eV, of which a film 500 nm thick on a mirror, with no reflection at its front, absorbs 2.9 by direct transitions. With only the radiative loss of a perfect absorber with that gap, a film's efficiency would be 5.6%. With so indirect a gap a real film also absorbs with a phonon's help, as silicon does, and could be far more efficient. That is as uncertain as the absorption near the edge.", "The shift exceeds the gap that it corrects, so the strength of the absorption near the edge is uncertain. Where that absorption is strong, the index is uncertain too, even at long wavelengths. In a magnet one shift for all transitions is crude, and those within an ion's own shell, which colour many such crystals, are missing.", "The remaining notes are on the crystal's structure and ground state.", "The crystal's relaxation moved far from the starting structure.", "In rougher runs, whose k-points may differ, another magnetic order lies only 2.9 meV per Mn or Cr atom above the one that is given, and has a gap in r²SCAN+U that is about 0.3 eV wider."]}, "run_times": {"this_property": ["HSE06 single point with band energies (15 atoms, 48 k-points, bands at 6 k-points, spin-polarised): 50 s on 16 vCPUs (Intel Xeon).", "r²SCAN+U single point with independent-particle optics (15 atoms, 7×7×7 k-mesh, 117 bands, k·p interpolation between the k-points, spin-polarised): 2.0 min on 16 vCPUs (Intel Xeon).", "r²SCAN+U single point with independent-particle optics (15 atoms, 7×7×7 k-mesh, 1 k-point for the optics, 39 empty bands, spin-polarised): 2.8 min on 16 vCPUs (Intel Xeon).", "Together these used 91 vCPU-minutes."]}}